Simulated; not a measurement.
{"formula": "Ca2NiRhGe2", "space_group": "P-4m2", "property": "optical response and colour of a metal", "method": {"name": "r²SCAN", "program": "dft", "known_error": "In our tests on 21 metals, its reflectance near 633 nm missed the measured one by 4 percentage points in the median, but by 19 to 28 in copper, TiN and AuAl₂, and in an earlier test by 38 in VN."}, "notes": ["The spectrum is that of independent particles, without local fields or spin–orbit coupling. The free electrons' damping isn't calculated, but taken as 0.1 eV. The transitions between bands are smeared by 0.1 eV, and their lifetimes, which would smooth peaks and dips, are left out.", "A reflectance is a flat surface's at normal incidence, and the colour is that of its mirror reflection in daylight. They and ε are means over polarisations. The film is free-standing and has that mean ε, and the sunlight is AM1.5G. The sphere is far smaller than the wavelength, and a value for a range is a mean over photon energy.", "These are the figures of the magnetic order that is given, and can change much with that order. The plasma energy and colour can be far off if the moments are false.", "The lowest plasmon is taken as the first energy at which ε₁ rises through zero with an ε₂ under 2, or under 5 if that zero is sharp. The strongest peak of energy loss can lie far higher. Over 8 eV ε₁ often grazes zero, so the plasmon can be many eV wide, and another zero could have counted. Its energy hasn't been tested against measurement."], "caution": "The crystal's structure or ground state is in some doubt; see the notes after the results.", "values": {"unscreened_plasma_energy_of_free_electrons_eV": 3.76, "least_unscreened_plasma_energy_over_polarisations_eV": 2.98, "polarisation_of_plasmon_and_onset": "across c", "lowest_plasmon_eV": 14.37, "interband_onset_eV": null, "reflectance_percent": {"450 nm": 43, "550 nm": 45, "633 nm": 47, "650 nm": 47}, "permittivity_at_633_nm": {"ε1": 0.71, "ε2": 14}, "interband_ε2": {"0.5 eV": 44, "0.75 eV": 29, "1 eV": 17, "1.25 eV": 15, "1.5 eV": 14, "2 eV": 14, "3 eV": 9.5, "5 eV": 5.5}, "colour_CIELAB": {"L*": 73, "a*": 0, "b*": 2, "C*": 2}, "sunlight_absorbed_by_an_opaque_piece_percent": 49, "daylight_through_a_10_nm_film_percent": 33, "width_of_hyperbolic_range_eV": 0.0, "absorption_of_a_small_sphere_in_water_um2_per_um3": {"400 to 700 nm": 20, "700 to 1350 nm": 8.7}, "mean_interband_ε2_from_800_to_2500_nm": 23}, "structure": {"cell": {"a": 4.167, "c": 6.806}, "sites": [["Ca", "2g", 0, 0.5, 0.3227], ["Ni", "1a", 0, 0, 0], ["Rh", "1b", 0.5, 0.5, 0], ["Ge", "2g", 0, 0.5, 0.8044]], "relaxed_in": "r²SCAN", "starting_structure": "a calculated one from the Open Quantum Materials Database"}, "ground_state": {"method": "r²SCAN", "program": "dft", "energy_above_hull_meV_per_atom": 52, "magnetic_order": "ferromagnetic", "kind_of_order_is_decided_in_this_method": false}, "notes_on_the_results": {"notes": ["The free electrons' plasma energy is 3.76 eV (4.1 across c and 3.0 along c). The plasmon is given for light polarised across c, where the crystal conducts best. That polarisation's ε₁ first rises through zero at 1.48 eV, but with an ε₂ of 15 that is too damped to count as a plasmon. The lowest zero that is sharp, or has little loss, is the plasmon at 14.37 eV.", "Up to 8 eV, the mean ε₂ of the transitions between bands has local peaks of 45 at 0.5 eV, 6.6 at 4.6 eV, 6.0 at 6.0 eV and 5.6 at 7.4 eV. For light polarised across c, the ε₂ of the transitions between bands is already over 1 at 0.3 eV, the lowest energy that is looked at, so no onset is given. A clear window, in which it stays under 1 just above the plasmon, is looked for only where the plasmon lies under 5 eV.", "At 633 nm, depending on the polarisation, it reflects 49% across c and 44% along c, a contrast of 5 points.", "The absorption of a small sphere of it in water has no strong, clear peak between 0.5 and 5 eV, but rises to 61 μm² per μm³ by 5 eV. The sphere's plasmon needs ε₁ near −3.5 and a small ε₂.", "From 2.62 eV to 4.31 eV, ε₁ is negative for one polarisation and positive for another, and that is the widest of several such stretches. But to count as hyperbolic it has to be larger in size than ε₂ in both, and no such range is 0.05 eV wide. Within that stretch it comes nearest at 3.48 eV, where ε is −3.6 + 5.9i across c and 3.7 + 5.8i along c.", "The remaining notes are on the crystal's structure and ground state.", "The magnetic order is undecided, since the lowest states are too close to rank with confidence. DFT often gives a metal weak moments that the real one lacks, so this one's may not be real."]}, "run_times": {"this_property": ["r²SCAN single point with independent-particle optics (6 atoms, 784 k-points, 196-point k-mesh for the optics, 99 bands, k·p interpolation between the k-points, spin-polarised): 2.1 min on 4 vCPUs (AMD EPYC)."]}}